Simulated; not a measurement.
{"formula": "C2H11N2O4P", "space_group": "P2_1/c", "property": "orbital make-up of the electronic states", "method": {"name": "r²SCAN+rVV10, with Löwdin's projections of the states", "program": "our DFT code", "known_error": "In our tests on 61 crystals, our DFT code and VASP agreed within 0.05 eV on a centre and 1 point on a share nine times in ten, but another choice of orbitals often changes a share by 10 to 60% of itself, and typically moves a centre by 0.1 eV, or by 0.3 for an early metal's d and 0.7 for a metal's p."}, "notes": ["Our DFT code projects the states on free atoms' orbitals, made orthogonal by Löwdin's method, and our own script averages over energy, so counts and shares are approximate.", "A shell's centre is the mean energy of the middle 80% of its filled states, over all its element's atoms, and its marks are the means around their 10% and 90% points. Its count includes its share of the bonds, so a formally empty shell has one too.", "What a shell has below the lowest energy that is counted, as in the 2s bands of N, O and F, is left out, so its count can be short.", "Energies are from the valence-band top, and states are counted down to −12 eV. A shell may have gaps between its marks, so its centre is a mean and needn't be a level. Weight in a distant band can pull a mark far out, and the centre too.", "The shares of the highest filled and the lowest empty state are means over any states that are degenerate with them. Those within 0.3 eV can differ, since a flatter band nearby can outweigh that state.", "The remaining notes are on the crystal's structure and ground state.", "In a crystal of molecules, the gap in r²SCAN+rVV10 was typically 35 to 45% narrower than by G₀W₀ in our tests."], "caution": "Some of these results are doubtful; see the notes after them.", "values": {"filled_shells": {"C 2p": {"electrons_per_atom": 2.9, "centre_eV": -5.08, "lower_mark_eV": -8.4, "upper_mark_eV": -2.8}, "H 1s": {"electrons_per_atom": 0.5, "centre_eV": -6.0, "lower_mark_eV": -9.4, "upper_mark_eV": -2.9}, "P 3p": {"electrons_per_atom": 1.1, "centre_eV": -4.55, "lower_mark_eV": -7.6, "upper_mark_eV": -2.3}, "O 2p": {"electrons_per_atom": 5.1, "centre_eV": -2.31, "lower_mark_eV": -6.5, "upper_mark_eV": -0.2}, "N 2p": {"electrons_per_atom": 4.0, "centre_eV": -6.52, "lower_mark_eV": -8.6, "upper_mark_eV": -2.7}}, "shares_within_0.3_eV_of_the_valence_band_top_percent": {"O 2p": 94, "N 2p": 3, "H 1s": 1, "the rest": 1}, "shares_within_0.3_eV_of_the_conduction_band_bottom_percent": {"H 1s": 38, "C 2p": 11, "N 2p": 2, "O 2p": 1, "P 3p": 1, "the rest": 47}, "shares_of_the_highest_filled_state_percent": {"O 2p": 94, "N 2p": 4, "C 2p": 1, "the rest": 1}, "shares_of_the_lowest_empty_state_percent": {"H 1s": 39, "C 2p": 11, "N 2p": 2, "O 2p": 1, "the rest": 47}}, "structure": {"cell": {"a": 7.426, "b": 11.762, "c": 7.873, "beta": 109.96}, "sites": [["C", "4e", 0.0341, 0.0679, 0.2065], ["C", "4e", 0.0401, 0.6626, 0.2046], ["H", "4e", 0.0047, 0.1504, 0.4414], ["H", "4e", 0.0149, 0.2448, 0.2709], ["H", "4e", 0.0287, 0.0133, 0.7762], ["H", "4e", 0.0074, 0.5849, 0.438], ["H", "4e", 0.2929, 0.0468, 0.4226], ["H", "4e", 0.2928, 0.5084, 0.7247], ["H", "4e", 0.2989, 0.6589, 0.4218], ["H", "4e", 0.3028, 0.1347, 0.2522], ["H", "4e", 0.3053, 0.7364, 0.2397], ["H", "4e", 0.3051, 0.5908, 0.2343], ["H", "4e", 0.3361, 0.1799, 0.9971], ["P", "4e", 0.4135, 0.131, 0.7573], ["O", "4e", 0.3248, 0.1138, 0.9134], ["O", "4e", 0.3293, 0.2391, 0.6533], ["O", "4e", 0.3559, 0.0243, 0.6416], ["O", "4e", 0.3672, 0.6412, 0.6552], ["N", "4e", 0.2446, 0.0598, 0.2816], ["N", "4e", 0.2517, 0.663, 0.2808]], "relaxed_in": "r²SCAN+rVV10", "starting_structure": "a measured one from the Crystallography Open Database"}, "ground_state": {"method": "r²SCAN+rVV10", "program": "our DFT code", "energy_above_hull_meV_per_atom": 61, "magnetic_order": "none"}, "notes_on_the_results": {"notes": ["The rest of the states lies in shells that aren't named, such as most elements' outer s, or in no orbital, as between the atoms. At the conduction-band bottom it is so large that the named shells are a poor description."]}, "run_times": {"this_property": ["Our DFT code, r²SCAN+rVV10 single point with density of states (80 atoms, 48 k-points, 320-point k-mesh for the density of states): 4.0 min on 16 vCPUs (Intel Xeon)."]}}